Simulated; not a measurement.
{"formula": "PtCuZnGa", "space_group": "F-43m", "property": "relaxed structure and formation energy", "method": {"name": "r²SCAN", "program": "our DFT code", "known_error": "On alloys and other crystals with few anions or none in our tests, it missed measured formation enthalpies by 0.05 eV per atom and volumes by 1.5% on average. Its competing phases and elements may have used any of our builds. Put on one zero, their energies agreed within 0.13 meV per atom in nine of ten, but about one magnetic run in fifty ended in another state."}, "notes": ["A learned potential took the relaxation's first steps, and DFT finished it. No distortion of lower symmetry was looked for, except any that an order of spins or orbitals brings, so the crystal may be unstable against one.", "The values with spin–orbit coupling rest on a further run, with no atom moved. All the others leave it out. In our tests on six compounds, our DFT code and VASP differed by 0.01 eV per atom on average in the coupling's effect on the formation energy.", "The hull is built from a list of measured and predicted phases of these elements, in the same method. Most of those were relaxed by a learned potential and then loosely by DFT, which in a few left the potential's cell as it was.", "In our tests the cohesive energies of 22 transition metals missed by 0.4 eV per atom on average, and a compound carries its elements' errors in proportion.", "The states at the Fermi level are averaged over about 0.1 eV.", "The formation energy is relative to fcc Pt, fcc Cu, hcp Zn and α-Ga.", "Our list of phases has no other structure of this formula, so none was compared."], "structure": {"cell": {"a": 6.033}, "sites": [["Pt", "4a", 0, 0, 0], ["Cu", "4b", 0.5, 0.5, 0.5], ["Zn", "4c", 0.25, 0.25, 0.25], ["Ga", "4d", 0.75, 0.75, 0.75]], "relaxed_in": "r²SCAN", "before_relaxation": {"source": "a calculated one from the Open Quantum Materials Database", "space_group": "F-43m", "cell": {"a": 6.098}, "sites": [["Pt", "4a", 0, 0, 0], ["Cu", "4b", 0.5, 0.5, 0.5], ["Zn", "4c", 0.25, 0.25, 0.25], ["Ga", "4d", 0.75, 0.75, 0.75]]}}, "values": {"formation_energy_eV_per_atom": -0.378, "energy_above_hull_meV_per_atom": 60, "cohesive_energy_eV_per_atom": 3.85, "band_gap_eV": 0.0, "states_at_fermi_level_per_eV_per_atom": 0.27, "unenhanced_sommerfeld_coefficient_mJ_per_K2_per_mol_of_atoms": 0.63, "density_g_per_cm3": 11.91, "volume_Å3_per_atom": 13.73, "magnetic_order": "none", "formation_energy_with_spin_orbit_eV_per_atom": -0.362, "band_gap_with_spin_orbit_eV": 0.0, "states_at_fermi_level_with_spin_orbit_per_eV_per_atom": 0.27, "dimensions_of_bonding": 3, "is_polar": false, "nearest_neighbours_Å": {"Cu–Zn": 2.61, "Pt–Ga": 2.61, "Pt–Zn": 2.61}, "neighbours": {"Pt": "4 Zn at 2.61 Å, 4 Ga at 2.61 Å and 6 Cu at 3.02 Å", "Cu": "4 Zn at 2.61 Å, 4 Ga at 2.61 Å and 6 Pt at 3.02 Å", "Zn": "4 Pt at 2.61 Å, 4 Cu at 2.61 Å and 6 Ga at 3.02 Å", "Ga": "4 Pt at 2.61 Å, 4 Cu at 2.61 Å and 6 Zn at 3.02 Å"}, "lowest_mixture_of_other_formulas": [{"formula": "PtGa2", "space_group": "Fm-3m", "share_of_atoms": 0.375, "formation_energy_eV_per_atom": -0.63, "structure_is_from": "the Materials Project"}, {"formula": "PtCuZn2", "space_group": "I4/mmm", "share_of_atoms": 0.375, "formation_energy_eV_per_atom": -0.401, "structure_is_from": "Alexandria"}, {"formula": "Cu3Zn", "space_group": "Pm-3m", "share_of_atoms": 0.125, "formation_energy_eV_per_atom": -0.076, "structure_is_by_analogy": true}, {"formula": "PtCu2Zn", "space_group": "P4/mmm", "share_of_atoms": 0.125, "formation_energy_eV_per_atom": -0.333, "structure_is_by_analogy": true}], "energy_above_that_mixture_meV_per_atom": 60}, "notes_on_the_results": {"notes": ["No lower state came from starting with parallel spins."]}, "run_times": {"relaxation_and_ground_state": ["The learned potential PET-MAD, first guess at the structure, which DFT may not use (4 atoms): 16 s on 4 vCPUs (AMD EPYC).", "Our DFT code, r²SCAN single point, 4 runs (4 atoms): from 5 s (8×8×8 k-mesh, light settings) to 6 s (8×8×8 k-mesh, spin-polarised, light settings) on 4 vCPUs (AMD EPYC), summing to 23 s.", "Our DFT code, r²SCAN relaxation, 2 runs (4 atoms): 9 s (9×9×9 k-mesh, 5 steps) and 18 s (16×16×16 k-mesh, 4 steps) on 4 vCPUs (AMD EPYC).", "Our DFT code, r²SCAN single point with band energies (4 atoms, 9×9×9 k-mesh, bands at 145 k-points): 9 s on 4 vCPUs (AMD EPYC).", "Our DFT code, r²SCAN single point with density of states (4 atoms, 14×14×14 k-mesh): 11 s on 4 vCPUs (AMD EPYC).", "Our DFT code, r²SCAN+SOC single point with density of states (4 atoms, 14×14×14 k-mesh): 16 s on 16 vCPUs (AMD EPYC).", "Together these used 10 vCPU-minutes."]}}